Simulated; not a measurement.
{"material": "monolayer SnSe₂ on Ga(010)", "family": "contacts to monolayer semiconductors", "design": {"channel": "SnSe2", "contact": "Ga", "face": null}, "system": "monolayer SnSe₂ on Ga(010)", "channel": "SnSe₂", "contact": "Ga", "contact_structure": "α-gallium", "contact_face": "(010)", "method": "One unstrained sheet on a slab of the contact, relaxed in r²SCAN+rVV10 by our DFT code, with 0.1 eV of Gaussian smearing, from a structure that the learned potential PET-MAD had chosen and relaxed. The free sheet's HSE06 band edges, with spin–orbit shifts from r²SCAN in VASP, are placed by the electrostatic potential at the sheet's innermost atoms. The values are the cells' weighted mean.", "check_against_measurements": {"summary": "Against published spectra of 18 monolayers on clean conductors (such as those of Bruix et al.), hole barriers were 0.20 eV off (root mean square, and 0.64 at worst), and the change from one channel to another 0.13 eV off, while three monolayer transistors' electron barriers (Xing et al. and Liu et al.) were 0.16 to 0.63 eV under the calculated ones. The change from one contact to another is much less sure: in those spectra it was 0.23 eV off, no better than predicting no change (0.20), and in devices, mostly of thicker flakes that were calculated as one sheet, it was 0.34 eV off against 0.42, a gain that rests on one laboratory's series, with only 5 of 14 large calculated changes measured at half their size or more. One more measured contact gave no result, as its relaxation didn't settle. A later comparison, with one spectrum each of MoSSe, WSSe, PtTe₂, phosphorene, arsenene and PbI₂ (such as that of Sakano et al.), was worse: their hole barriers were 0.38 eV off (0.73 for phosphorene), and a change of channel 0.41 eV, against 0.73 for predicting none. Beyond those, only the dichalcogenides of Mo and W, PtSe₂, InSe and GaSe were compared. The other properties, the metallic compounds and most of the other contacts weren't.", "properties": {"electron barrier": {"bar": "missed, with an error of 0.23 eV in a change of contact in spectra, against 0.20 for predicting no change, though it met the bar in devices and, over all the spectra, for a change of channel", "least_change_taken_as_resolved": "0.45 eV"}, "hole barrier": {"bar": "missed, with an error of 0.23 eV in a change of contact in spectra, against 0.20 for predicting no change, though it met the bar in devices and, over all the spectra, for a change of channel", "least_change_taken_as_resolved": "0.45 eV"}}, "failed": {"a barrier's change between two contacts, against spectra": "an error in a change of 0.23 eV, against a bar of 0.40 and 0.20 for predicting no change, though it beat that against devices"}}, "limits": "This is an ideal, clean and static contact to an undoped sheet, unlike a metal that is evaporated straight onto one. The free sheet's edges are moved rigidly, which leaves out the contact's screening of the gap and the mixing of their states. Barriers read from transistors can be far lower. Only pure Fe, Co and Ni have spin, and no charge density wave is looked for, though a contact's free top layer can relax into one. The sheet can shift one thin slab's work function by up to about 0.3 eV.", "caution": "Some of these results are doubtful; see the notes after them.", "definitions": "The electron barrier is the sheet's conduction edge less the Fermi level, and the hole barrier the Fermi level less its valence edge. The spacing is between the two facing planes of atoms. The work of separation parts the two without letting either relax.", "free_sheet": {"structure": "1T", "lattice_A": [3.816, 3.816], "ionisation_energy_eV": 6.482, "electron_affinity_eV": 5.047}, "values": {"electron_barrier_eV": 0.324, "hole_barrier_eV": 1.111, "work_function_of_slab_underside_eV": 4.82, "vacuum_level_change_on_adding_sheet_eV": 0.605, "rigid_work_of_separation_J_per_m2": 3.785, "spacing_between_outer_planes_A": 1.73}, "cells": [{"contact_thickness": "6 planes", "contact_strains": [0.0257, 0.0051], "area_A2": 227.02, "weight": 0.5, "values": {"electron_barrier_eV": 0.319, "hole_barrier_eV": 1.116, "work_function_of_slab_underside_eV": 4.805, "vacuum_level_change_on_adding_sheet_eV": 0.6, "rigid_work_of_separation_J_per_m2": 4.03, "spacing_between_outer_planes_A": 1.681}, "largest_force_eV_per_A": 0.021, "structure_from_learned_potential": {"cell_A": [[-1.908, 9.915, 0.0], [-22.897, 0.0, 0.0], [0.0, 0.0, 30.374]], "symbols": ["Sn", "Se", "Se", "Sn", "Se", "Se", "Sn", "Se", "Se", "Sn", "Se", "Se", "Sn", "Se", "Se", "Sn", "Se", "Se", "Sn", "Se", "Se", "Sn", "Se", "Se", "Sn", "Se", "Se", "Sn", "Se", "Se", "Sn", "Se", "Se", "Sn", "Se", "Se", "Sn", "Se", "Se", "Sn", "Se", "Se", "Sn", "Se", "Se", "Sn", "Se", "Se", "Sn", "Se", "Se", "Sn", "Se", "Se", "Ga", "Ga", "Ga", "Ga", "Ga", "Ga", "Ga", "Ga", "Ga", "Ga", "Ga", "Ga", "Ga", "Ga", "Ga", "Ga", "Ga", "Ga", "Ga", "Ga", "Ga", "Ga", "Ga", "Ga", "Ga", "Ga", "Ga", "Ga", "Ga", "Ga", "Ga", "Ga", "Ga", "Ga", "Ga", "Ga", "Ga", "Ga", "Ga", "Ga", "Ga", "Ga", "Ga", "Ga", "Ga", "Ga", "Ga", "Ga", "Ga", "Ga", "Ga", "Ga", "Ga", "Ga", "Ga", "Ga", "Ga", "Ga", "Ga", "Ga", "Ga", "Ga", "Ga", "Ga", "Ga", "Ga", "Ga", "Ga", "Ga", "Ga", "Ga", "Ga", "Ga", "Ga", "Ga", "Ga", "Ga", "Ga", "Ga", "Ga", "Ga", "Ga", "Ga", "Ga", "Ga", "Ga", "Ga", "Ga", "Ga", "Ga", "Ga", "Ga", "Ga", "Ga", "Ga", "Ga", "Ga", "Ga", "Ga", "Ga", "Ga", "Ga", "Ga", "Ga", "Ga", "Ga", "Ga", "Ga", "Ga", "Ga", "Ga", "Ga", "Ga", "Ga", "Ga", "Ga", "Ga", "Ga", "Ga", "Ga", "Ga", "Ga", "Ga", "Ga", "Ga", "Ga", "Ga", "Ga", "Ga", "Ga", "Ga", "Ga"], "positions_A": [[-22.059, -0.441, 21.729], [-22.264, 1.778, 23.223], [-20.248, 0.658, 18.2], [-23.682, 2.949, 21.201], [-24.131, 5.028, 22.869], [-22.138, 4.208, 18.063], [-25.599, 6.409, 21.072], [-26.153, 8.342, 22.905], [-24.02, 6.997, 17.943], [-18.319, -0.468, 21.78], [-18.209, 1.771, 23.276], [-16.327, 0.659, 18.051], [-20.201, 2.819, 21.775], [-20.171, 5.06, 23.276], [-18.363, 4.06, 18.409], [-22.005, 6.247, 21.681], [-22.135, 8.356, 23.374], [-20.483, 7.344, 17.709], [-14.666, -0.468, 21.217], [-14.251, 1.821, 22.589], [-12.363, 0.482, 17.349], [-16.494, 2.79, 21.426], [-16.22, 5.075, 22.81], [-14.803, 3.82, 17.709], [-18.365, 6.198, 21.604], [-18.148, 8.396, 23.164], [-16.395, 7.394, 17.838], [-10.897, -0.502, 20.135], [-10.52, 1.794, 21.562], [-8.567, 0.823, 17.848], [-12.829, 2.644, 20.381], [-12.417, 5.051, 21.537], [-10.596, 3.948, 17.986], [-14.78, 6.105, 20.725], [-14.291, 8.348, 22.16], [-12.726, 6.959, 18.001], [-6.762, -0.47, 19.883], [-6.812, 1.843, 21.338], [-4.733, 0.631, 18.164], [-8.796, 2.829, 19.834], [-8.699, 5.119, 21.206], [-6.637, 4.016, 18.103], [-10.729, 6.176, 19.756], [-10.641, 8.325, 21.333], [-8.747, 7.26, 18.034], [-2.627, -0.501, 20.711], [-3.189, 1.87, 21.904], [-0.857, 0.58, 18.027], [-4.722, 2.853, 19.934], [-4.995, 5.011, 21.539], [-2.779, 3.766, 18.202], [-6.642, 6.162, 19.821], [-6.884, 8.27, 21.486], [-4.918, 7.401, 18.08], [-5.506, 7.618, 15.641], [-3.23, 2.854, 15.948], [0.315, -0.993, 16.586], [-11.917, 7.768, 15.85], [-9.06, 4.514, 16.065], [-6.443, 1.062, 16.36], [-18.449, 8.386, 17.007], [-16.696, 5.136, 16.915], [-13.528, 0.732, 15.218], [-23.002, 5.646, 16.059], [-18.341, 1.852, 17.33], [-3.191, 5.931, 17.133], [-22.001, 2.023, 17.094], [-20.149, 0.24, 15.615], [-9.426, 8.347, 15.911], [-6.382, 4.888, 15.785], [-2.818, 0.344, 16.372], [-15.978, 8.055, 15.407], [-13.046, 4.983, 16.364], [-10.525, 1.717, 16.375], [-20.116, 5.022, 16.965], [-15.657, 2.123, 16.028], [-7.276, 9.231, 14.745], [-4.006, 5.535, 14.729], [-1.215, 1.576, 14.56], [-11.419, -0.549, 14.49], [-10.548, 6.084, 14.569], [-7.913, 2.692, 14.724], [-18.04, 1.85, 14.769], [-18.474, 7.279, 14.526], [-13.745, 3.132, 14.322], [-23.356, 7.91, 14.542], [-20.336, 4.356, 14.542], [-3.327, 8.753, 14.697], [-1.56, 4.282, 14.595], [-21.624, 2.172, 14.598], [-8.937, 0.319, 14.599], [-7.922, 6.595, 14.623], [-5.311, 2.817, 14.633], [-15.938, -0.017, 14.44], [-14.069, 6.647, 14.702], [-11.252, 3.566, 14.781], [-20.903, 7.776, 15.177], [-17.768, 4.742, 14.705], [-3.73, 8.563, 12.285], [-0.954, 4.957, 12.285], [-21.076, 1.352, 12.285], [-10.148, 9.464, 12.285], [-7.372, 5.859, 12.285], [-4.597, 2.253, 12.285], [-14.658, 0.451, 12.285], [-13.79, 6.76, 12.285], [-11.015, 3.155, 12.285], [-20.208, 7.661, 12.285], [-17.433, 4.056, 12.285], [-23.89, 8.726, 12.285], [-21.114, 5.12, 12.285], [-18.339, 1.515, 12.285], [-7.411, 9.627, 12.285], [-4.635, 6.022, 12.285], [-1.86, 2.416, 12.285], [-11.921, 0.614, 12.285], [-11.054, 6.923, 12.285], [-8.278, 3.318, 12.285], [-17.472, 7.824, 12.285], [-14.696, 4.219, 12.285], [-3.209, 0.451, 10.868], [-2.342, 6.76, 10.868], [-22.464, 3.155, 10.868], [-9.627, 1.352, 10.868], [-8.76, 7.661, 10.868], [-5.984, 4.056, 10.868], [-16.045, 2.253, 10.868], [-15.178, 8.563, 10.868], [-12.403, 4.957, 10.868], [-21.596, 9.464, 10.868], [-18.821, 5.859, 10.868], [-0.472, 0.614, 10.868], [-22.502, 6.923, 10.868], [-19.727, 3.318, 10.868], [-6.89, 1.515, 10.868], [-6.023, 7.824, 10.868], [-3.248, 4.219, 10.868], [-13.309, 2.416, 10.868], [-12.441, 8.726, 10.868], [-9.666, 5.12, 10.868], [-18.859, 9.627, 10.868], [-16.084, 6.022, 10.868], [-22.897, 0.0, 8.449], [-22.03, 6.309, 8.449], [-19.254, 2.704, 8.449], [-6.418, 0.901, 8.449], [-5.551, 7.211, 8.449], [-2.775, 3.605, 8.449], [-12.836, 1.803, 8.449], [-11.969, 8.112, 8.449], [-9.194, 4.507, 8.449], [-18.387, 9.013, 8.449], [-15.612, 5.408, 8.449], [-20.16, 0.163, 8.449], [-19.293, 6.472, 8.449], [-16.518, 2.867, 8.449], [-3.681, 1.064, 8.449], [-2.814, 7.374, 8.449], [-22.936, 3.768, 8.449], [-10.1, 1.966, 8.449], [-9.232, 8.275, 8.449], [-6.457, 4.67, 8.449], [-15.65, 9.176, 8.449], [-12.875, 5.571, 8.449], [-1.388, 1.803, 7.0], [-23.418, 8.112, 7.0], [-20.642, 4.507, 7.0], [-7.806, 2.704, 7.0], [-6.938, 9.013, 7.0], [-4.163, 5.408, 7.0], [-14.224, 3.605, 7.0], [-11.449, 0.0, 7.0], [-10.581, 6.309, 7.0], [-17.867, 0.901, 7.0], [-16.999, 7.211, 7.0], [-21.548, 1.966, 7.0], [-20.681, 8.275, 7.0], [-17.905, 4.67, 7.0], [-5.069, 2.867, 7.0], [-4.202, 9.176, 7.0], [-1.426, 5.571, 7.0], [-11.487, 3.768, 7.0], [-8.712, 0.163, 7.0], [-7.844, 6.472, 7.0], [-15.13, 1.064, 7.0], [-14.263, 7.374, 7.0]]}, "structure_after_dft": {"cell_A": [[-1.908, 9.915, 0.0], [-22.897, 0.0, 0.0], [0.0, 0.0, 30.374]], "symbols": ["Sn", "Se", "Se", "Sn", "Se", "Se", "Sn", "Se", "Se", "Sn", "Se", "Se", "Sn", "Se", "Se", "Sn", "Se", "Se", "Sn", "Se", "Se", "Sn", "Se", "Se", "Sn", "Se", "Se", "Sn", "Se", "Se", "Sn", "Se", "Se", "Sn", "Se", "Se", "Sn", "Se", "Se", "Sn", "Se", "Se", "Sn", "Se", "Se", "Sn", "Se", "Se", "Sn", "Se", "Se", "Sn", "Se", "Se", "Ga", "Ga", "Ga", "Ga", "Ga", "Ga", "Ga", "Ga", "Ga", "Ga", "Ga", "Ga", "Ga", "Ga", "Ga", "Ga", "Ga", "Ga", "Ga", "Ga", "Ga", "Ga", "Ga", "Ga", "Ga", "Ga", "Ga", "Ga", "Ga", "Ga", "Ga", "Ga", "Ga", "Ga", "Ga", "Ga", "Ga", "Ga", "Ga", "Ga", "Ga", "Ga", "Ga", "Ga", "Ga", "Ga", "Ga", "Ga", "Ga", "Ga", "Ga", "Ga", "Ga", "Ga", "Ga", "Ga", "Ga", "Ga", "Ga", "Ga", "Ga", "Ga", "Ga", "Ga", "Ga", "Ga", "Ga", "Ga", "Ga", "Ga", "Ga", "Ga", "Ga", "Ga", "Ga", "Ga", "Ga", "Ga", "Ga", "Ga", "Ga", "Ga", "Ga", "Ga", "Ga", "Ga", "Ga", "Ga", "Ga", "Ga", "Ga", "Ga", "Ga", "Ga", "Ga", "Ga", "Ga", "Ga", "Ga", "Ga", "Ga", "Ga", "Ga", "Ga", "Ga", "Ga", "Ga", "Ga", "Ga", "Ga", "Ga", "Ga", "Ga", "Ga", "Ga", "Ga", "Ga", "Ga", "Ga", "Ga", "Ga", "Ga", "Ga", "Ga", "Ga", "Ga", "Ga", "Ga", "Ga", "Ga", "Ga", "Ga"], "positions_A": [[-22.024, -0.514, 21.608], [-22.26, 1.672, 23.165], [-20.079, 0.649, 18.213], [-23.777, 2.789, 21.182], [-24.166, 4.953, 22.751], [-22.052, 4.146, 18.172], [-25.663, 6.295, 20.941], [-26.114, 8.268, 22.766], [-24.065, 7.023, 17.707], [-18.339, -0.573, 21.776], [-18.288, 1.678, 23.266], [-16.199, 0.663, 18.09], [-20.232, 2.729, 21.689], [-20.25, 4.967, 23.198], [-18.161, 4.103, 18.534], [-22.046, 6.186, 21.573], [-22.188, 8.246, 23.325], [-20.349, 7.361, 17.723], [-14.79, -0.593, 21.266], [-14.319, 1.66, 22.692], [-12.215, 0.462, 16.884], [-16.514, 2.676, 21.478], [-16.295, 4.975, 22.858], [-14.643, 3.854, 17.508], [-18.399, 6.144, 21.616], [-18.232, 8.285, 23.255], [-16.3, 7.441, 17.71], [-11.009, -0.572, 20.162], [-10.655, 1.655, 21.73], [-8.574, 0.72, 17.947], [-12.921, 2.487, 20.484], [-12.591, 4.897, 21.66], [-10.707, 3.784, 18.173], [-14.907, 5.948, 20.711], [-14.409, 8.194, 22.138], [-12.683, 6.897, 18.024], [-6.893, -0.532, 20.1], [-6.916, 1.726, 21.559], [-4.756, 0.492, 18.236], [-8.894, 2.688, 20.032], [-8.78, 5.015, 21.35], [-6.765, 3.964, 18.13], [-10.868, 6.04, 19.936], [-10.814, 8.221, 21.467], [-8.803, 7.135, 18.102], [-2.758, -0.509, 20.744], [-3.251, 1.783, 22.075], [-0.747, 0.48, 18.085], [-4.813, 2.754, 20.078], [-5.052, 4.994, 21.608], [-2.789, 3.801, 18.353], [-6.756, 6.101, 19.888], [-6.938, 8.175, 21.608], [-4.964, 7.358, 18.158], [-5.464, 7.127, 15.758], [-3.129, 3.043, 16.028], [-0.095, -1.104, 16.271], [-11.707, 7.783, 15.953], [-8.885, 4.918, 16.804], [-6.448, 0.98, 16.441], [-18.374, 8.448, 16.867], [-16.609, 5.165, 16.861], [-13.658, 0.709, 14.83], [-22.88, 5.441, 16.157], [-18.174, 1.929, 17.442], [-3.264, 5.881, 17.218], [-21.908, 1.953, 17.146], [-19.686, 0.58, 15.655], [-9.111, 8.374, 15.876], [-6.424, 4.567, 15.636], [-2.817, 0.615, 16.646], [-16.016, 7.95, 15.2], [-12.843, 5.026, 16.257], [-10.282, 1.881, 16.453], [-19.979, 4.987, 17.151], [-15.479, 2.035, 16.069], [-6.773, 9.28, 14.71], [-3.925, 5.32, 14.686], [-1.213, 1.685, 14.6], [-11.264, -0.465, 14.641], [-10.276, 6.175, 14.559], [-8.114, 2.75, 14.745], [-17.746, 2.056, 14.754], [-18.702, 7.146, 14.435], [-13.357, 3.153, 14.102], [-23.1, 8.847, 14.579], [-20.461, 4.491, 14.675], [-3.975, 9.018, 14.693], [-1.496, 4.357, 14.586], [-21.596, 2.116, 14.64], [-8.756, 0.254, 14.621], [-7.727, 6.591, 14.614], [-5.201, 2.464, 14.712], [-16.188, -0.147, 14.404], [-13.847, 6.801, 14.685], [-10.926, 3.74, 14.809], [-21.183, 7.262, 15.228], [-17.781, 4.749, 14.725], [-3.73, 8.563, 12.275], [-0.954, 4.957, 12.275], [-21.076, 1.352, 12.275], [-10.148, 9.464, 12.275], [-7.372, 5.859, 12.275], [-4.597, 2.253, 12.275], [-14.658, 0.451, 12.275], [-13.79, 6.76, 12.275], [-11.015, 3.155, 12.275], [-20.208, 7.661, 12.275], [-17.433, 4.056, 12.275], [-23.89, 8.726, 12.275], [-21.114, 5.12, 12.275], [-18.339, 1.515, 12.275], [-7.411, 9.627, 12.275], [-4.635, 6.022, 12.275], [-1.86, 2.416, 12.275], [-11.921, 0.614, 12.275], [-11.054, 6.923, 12.275], [-8.278, 3.318, 12.275], [-17.472, 7.824, 12.275], [-14.696, 4.219, 12.275], [-3.209, 0.451, 10.854], [-2.342, 6.76, 10.854], [-22.464, 3.155, 10.854], [-9.627, 1.352, 10.854], [-8.76, 7.661, 10.854], [-5.984, 4.056, 10.854], [-16.045, 2.253, 10.854], [-15.178, 8.563, 10.854], [-12.403, 4.957, 10.854], [-21.596, 9.464, 10.854], [-18.821, 5.859, 10.854], [-0.472, 0.614, 10.854], [-22.502, 6.923, 10.854], [-19.727, 3.318, 10.854], [-6.89, 1.515, 10.854], [-6.023, 7.824, 10.854], [-3.248, 4.219, 10.854], [-13.309, 2.416, 10.854], [-12.441, 8.726, 10.854], [-9.666, 5.12, 10.854], [-18.859, 9.627, 10.854], [-16.084, 6.022, 10.854], [-22.897, 0.0, 8.433], [-22.03, 6.309, 8.433], [-19.254, 2.704, 8.433], [-6.418, 0.901, 8.433], [-5.551, 7.211, 8.433], [-2.775, 3.605, 8.433], [-12.836, 1.803, 8.433], [-11.969, 8.112, 8.433], [-9.194, 4.507, 8.433], [-18.387, 9.013, 8.433], [-15.612, 5.408, 8.433], [-20.16, 0.163, 8.433], [-19.293, 6.472, 8.433], [-16.518, 2.867, 8.433], [-3.681, 1.064, 8.433], [-2.814, 7.374, 8.433], [-22.936, 3.768, 8.433], [-10.1, 1.966, 8.433], [-9.232, 8.275, 8.433], [-6.457, 4.67, 8.433], [-15.65, 9.176, 8.433], [-12.875, 5.571, 8.433], [-1.388, 1.803, 6.932], [-23.418, 8.112, 6.932], [-20.642, 4.507, 6.932], [-7.806, 2.704, 6.932], [-6.938, 9.013, 6.932], [-4.163, 5.408, 6.932], [-14.224, 3.605, 6.932], [-11.449, 0.0, 6.932], [-10.581, 6.309, 6.932], [-17.867, 0.901, 6.932], [-16.999, 7.211, 6.932], [-21.548, 1.966, 6.932], [-20.681, 8.275, 6.932], [-17.905, 4.67, 6.932], [-5.069, 2.867, 6.932], [-4.202, 9.176, 6.932], [-1.426, 5.571, 6.932], [-11.487, 3.768, 6.932], [-8.712, 0.163, 6.932], [-7.844, 6.472, 6.932], [-15.13, 1.064, 6.932], [-14.263, 7.374, 6.932]]}}, {"contact_thickness": "8 planes", "contact_strains": [0.0257, 0.0051], "area_A2": 227.02, "weight": 0.5, "values": {"electron_barrier_eV": 0.329, "hole_barrier_eV": 1.106, "work_function_of_slab_underside_eV": 4.836, "vacuum_level_change_on_adding_sheet_eV": 0.61, "rigid_work_of_separation_J_per_m2": 3.54, "spacing_between_outer_planes_A": 1.779}, "largest_force_eV_per_A": 0.017, "structure_from_learned_potential": {"cell_A": [[-1.908, 9.915, 0.0], [-22.897, 0.0, 0.0], [0.0, 0.0, 34.069]], "symbols": ["Sn", "Se", "Se", "Sn", "Se", "Se", "Sn", "Se", "Se", "Sn", "Se", "Se", "Sn", "Se", "Se", "Sn", "Se", "Se", "Sn", "Se", "Se", "Sn", "Se", "Se", "Sn", "Se", "Se", "Sn", "Se", "Se", "Sn", "Se", "Se", "Sn", "Se", "Se", "Sn", "Se", "Se", "Sn", "Se", "Se", "Sn", "Se", "Se", "Sn", "Se", "Se", "Sn", "Se", "Se", "Sn", "Se", "Se", "Ga", "Ga", "Ga", "Ga", "Ga", "Ga", "Ga", "Ga", "Ga", "Ga", "Ga", "Ga", "Ga", "Ga", "Ga", "Ga", "Ga", "Ga", "Ga", "Ga", "Ga", "Ga", "Ga", "Ga", "Ga", "Ga", "Ga", "Ga", "Ga", "Ga", "Ga", "Ga", "Ga", "Ga", "Ga", "Ga", "Ga", "Ga", "Ga", "Ga", "Ga", "Ga", "Ga", "Ga", "Ga", "Ga", "Ga", "Ga", "Ga", "Ga", "Ga", "Ga", "Ga", "Ga", "Ga", "Ga", "Ga", "Ga", "Ga", "Ga", "Ga", "Ga", "Ga", "Ga", "Ga", "Ga", "Ga", "Ga", "Ga", "Ga", "Ga", "Ga", "Ga", "Ga", "Ga", "Ga", "Ga", "Ga", "Ga", "Ga", "Ga", "Ga", "Ga", "Ga", "Ga", "Ga", "Ga", "Ga", "Ga", "Ga", "Ga", "Ga", "Ga", "Ga", "Ga", "Ga", "Ga", "Ga", "Ga", "Ga", "Ga", "Ga", "Ga", "Ga", "Ga", "Ga", "Ga", "Ga", "Ga", "Ga", "Ga", "Ga", "Ga", "Ga", "Ga", "Ga", "Ga", "Ga", "Ga", "Ga", "Ga", "Ga", "Ga", "Ga", "Ga", "Ga", "Ga", "Ga", "Ga", "Ga", "Ga", "Ga", "Ga", "Ga", "Ga", "Ga", "Ga", "Ga", "Ga", "Ga", "Ga", "Ga", "Ga", "Ga", "Ga", "Ga", "Ga", "Ga", "Ga", "Ga", "Ga", "Ga", "Ga", "Ga", "Ga", "Ga", "Ga", "Ga", "Ga", "Ga", "Ga", "Ga", "Ga", "Ga", "Ga", "Ga", "Ga", "Ga", "Ga", "Ga", "Ga", "Ga", "Ga", "Ga", "Ga", "Ga"], "positions_A": [[-33.454, 8.727, 24.996], [-33.891, 10.77, 26.726], [-31.766, 10.376, 21.734], [-35.256, 11.817, 24.616], [-35.68, 14.047, 26.088], [-33.907, 13.48, 21.74], [-37.15, 15.211, 24.17], [-37.587, 17.312, 25.805], [-35.115, 16.906, 21.816], [-29.856, 8.664, 25.477], [-29.889, 10.844, 27.069], [-28.092, 9.977, 21.988], [-31.767, 11.957, 25.495], [-31.86, 14.145, 27.066], [-29.956, 13.608, 21.989], [-33.433, 15.272, 25.174], [-33.804, 17.388, 26.811], [-31.541, 16.729, 21.888], [-26.354, 8.65, 25.007], [-25.918, 10.87, 26.505], [-24.376, 9.763, 21.57], [-28.102, 12.011, 25.383], [-27.783, 14.212, 26.915], [-26.042, 13.24, 21.55], [-29.884, 15.244, 25.562], [-29.8, 17.517, 26.998], [-27.906, 16.59, 21.726], [-22.501, 8.546, 23.906], [-22.153, 10.858, 25.388], [-20.496, 9.592, 21.709], [-24.508, 11.741, 24.332], [-24.054, 14.152, 25.417], [-22.343, 12.836, 21.869], [-26.488, 15.112, 24.641], [-25.973, 17.441, 25.896], [-24.412, 16.16, 22.022], [-18.502, 8.39, 23.629], [-18.506, 10.719, 25.056], [-16.671, 9.428, 21.763], [-20.508, 11.782, 23.537], [-20.37, 14.048, 24.963], [-18.414, 12.774, 21.977], [-22.449, 15.132, 23.495], [-22.3, 17.262, 25.15], [-20.478, 16.053, 21.862], [-14.348, 8.536, 23.873], [-14.729, 10.707, 25.474], [-12.531, 9.954, 21.414], [-16.438, 11.726, 23.726], [-16.503, 13.959, 25.185], [-14.664, 12.52, 21.879], [-18.313, 15.052, 23.616], [-18.436, 17.262, 25.107], [-16.706, 16.107, 21.69], [-5.056, 7.056, 20.1], [-3.205, 4.526, 20.61], [-1.545, 1.054, 20.739], [-11.904, 7.972, 20.213], [-10.567, 5.001, 20.347], [-6.944, 1.094, 19.176], [-18.534, 9.3, 20.034], [-15.551, 5.629, 19.381], [-13.076, 1.714, 19.622], [-22.11, 6.111, 19.656], [-19.266, 2.788, 19.702], [-2.432, 8.151, 19.898], [-23.239, 3.48, 19.197], [-20.566, 0.086, 19.913], [-8.401, 8.183, 20.696], [-7.144, 4.632, 20.736], [-4.893, 1.49, 21.038], [-15.555, 9.11, 19.498], [-13.071, 4.744, 20.629], [-9.469, 1.748, 19.997], [-19.416, 6.715, 19.644], [-16.595, 3.105, 19.546], [-7.112, 8.941, 18.471], [-4.607, 5.181, 18.42], [-2.101, 1.585, 18.32], [-11.345, 0.097, 18.428], [-10.415, 6.658, 18.389], [-6.969, 3.658, 18.273], [-18.02, 0.928, 18.433], [-17.183, 7.479, 18.436], [-14.116, 3.699, 18.382], [-23.497, 7.809, 18.277], [-20.679, 4.481, 18.388], [-4.458, 8.966, 18.441], [-1.759, 5.397, 18.35], [-21.425, 1.918, 18.396], [-8.78, -0.49, 18.393], [-7.849, 6.279, 18.492], [-4.62, 2.426, 18.567], [-15.31, 1.142, 18.353], [-13.724, 7.277, 18.51], [-11.153, 3.072, 18.48], [-20.94, 8.369, 18.367], [-17.982, 4.935, 18.332], [-3.73, 8.563, 16.026], [-0.954, 4.957, 16.026], [-21.076, 1.352, 16.026], [-10.148, 9.464, 16.026], [-7.372, 5.859, 16.026], [-4.597, 2.253, 16.026], [-14.658, 0.451, 16.026], [-13.79, 6.76, 16.026], [-11.015, 3.155, 16.026], [-20.208, 7.661, 16.026], [-17.433, 4.056, 16.026], [-23.89, 8.726, 16.026], [-21.114, 5.12, 16.026], [-18.339, 1.515, 16.026], [-7.411, 9.627, 16.026], [-4.635, 6.022, 16.026], [-1.86, 2.416, 16.026], [-11.921, 0.614, 16.026], [-11.054, 6.923, 16.026], [-8.278, 3.318, 16.026], [-17.472, 7.824, 16.026], [-14.696, 4.219, 16.026], [-3.209, 0.451, 14.63], [-2.342, 6.76, 14.63], [-22.464, 3.155, 14.63], [-9.627, 1.352, 14.63], [-8.76, 7.661, 14.63], [-5.984, 4.056, 14.63], [-16.045, 2.253, 14.63], [-15.178, 8.563, 14.63], [-12.403, 4.957, 14.63], [-21.596, 9.464, 14.63], [-18.821, 5.859, 14.63], [-0.472, 0.614, 14.63], [-22.502, 6.923, 14.63], [-19.727, 3.318, 14.63], [-6.89, 1.515, 14.63], [-6.023, 7.824, 14.63], [-3.248, 4.219, 14.63], [-13.309, 2.416, 14.63], [-12.441, 8.726, 14.63], [-9.666, 5.12, 14.63], [-18.859, 9.627, 14.63], [-16.084, 6.022, 14.63], [-22.897, 0.0, 12.254], [-22.03, 6.309, 12.254], [-19.254, 2.704, 12.254], [-6.418, 0.901, 12.254], [-5.551, 7.211, 12.254], [-2.775, 3.605, 12.254], [-12.836, 1.803, 12.254], [-11.969, 8.112, 12.254], [-9.194, 4.507, 12.254], [-18.387, 9.013, 12.254], [-15.612, 5.408, 12.254], [-20.16, 0.163, 12.254], [-19.293, 6.472, 12.254], [-16.518, 2.867, 12.254], [-3.681, 1.064, 12.254], [-2.814, 7.374, 12.254], [-22.936, 3.768, 12.254], [-10.1, 1.966, 12.254], [-9.232, 8.275, 12.254], [-6.457, 4.67, 12.254], [-15.65, 9.176, 12.254], [-12.875, 5.571, 12.254], [-1.388, 1.803, 10.853], [-23.418, 8.112, 10.853], [-20.642, 4.507, 10.853], [-7.806, 2.704, 10.853], [-6.938, 9.013, 10.853], [-4.163, 5.408, 10.853], [-14.224, 3.605, 10.853], [-11.449, 0.0, 10.853], [-10.581, 6.309, 10.853], [-17.867, 0.901, 10.853], [-16.999, 7.211, 10.853], [-21.548, 1.966, 10.853], [-20.681, 8.275, 10.853], [-17.905, 4.67, 10.853], [-5.069, 2.867, 10.853], [-4.202, 9.176, 10.853], [-1.426, 5.571, 10.853], [-11.487, 3.768, 10.853], [-8.712, 0.163, 10.853], [-7.844, 6.472, 10.853], [-15.13, 1.064, 10.853], [-14.263, 7.374, 10.853], [-21.076, 1.352, 8.443], [-20.208, 7.661, 8.443], [-17.433, 4.056, 8.443], [-4.597, 2.253, 8.443], [-3.73, 8.563, 8.443], [-23.851, 4.957, 8.443], [-11.015, 3.155, 8.443], [-10.148, 9.464, 8.443], [-7.372, 5.859, 8.443], [-14.658, 0.451, 8.443], [-13.79, 6.76, 8.443], [-18.339, 1.515, 8.443], [-17.472, 7.824, 8.443], [-14.696, 4.219, 8.443], [-1.86, 2.416, 8.443], [-23.89, 8.726, 8.443], [-21.114, 5.12, 8.443], [-8.278, 3.318, 8.443], [-7.411, 9.627, 8.443], [-4.635, 6.022, 8.443], [-11.921, 0.614, 8.443], [-11.054, 6.923, 8.443], [-22.464, 3.155, 7.0], [-21.596, 9.464, 7.0], [-18.821, 5.859, 7.0], [-5.984, 4.056, 7.0], [-3.209, 0.451, 7.0], [-2.342, 6.76, 7.0], [-12.403, 4.957, 7.0], [-9.627, 1.352, 7.0], [-8.76, 7.661, 7.0], [-16.045, 2.253, 7.0], [-15.178, 8.563, 7.0], [-19.727, 3.318, 7.0], [-18.859, 9.627, 7.0], [-16.084, 6.022, 7.0], [-3.248, 4.219, 7.0], [-0.472, 0.614, 7.0], [-22.502, 6.923, 7.0], [-9.666, 5.12, 7.0], [-6.89, 1.515, 7.0], [-6.023, 7.824, 7.0], [-13.309, 2.416, 7.0], [-12.441, 8.726, 7.0]]}, "structure_after_dft": {"cell_A": [[-1.908, 9.915, 0.0], [-22.897, 0.0, 0.0], [0.0, 0.0, 34.069]], "symbols": ["Sn", "Se", "Se", "Sn", "Se", "Se", "Sn", "Se", "Se", "Sn", "Se", "Se", "Sn", "Se", "Se", "Sn", "Se", "Se", "Sn", "Se", "Se", "Sn", "Se", "Se", "Sn", "Se", "Se", "Sn", "Se", "Se", "Sn", "Se", "Se", "Sn", "Se", "Se", "Sn", "Se", "Se", "Sn", "Se", "Se", "Sn", "Se", "Se", "Sn", "Se", "Se", "Sn", "Se", "Se", "Sn", "Se", "Se", "Ga", "Ga", "Ga", "Ga", "Ga", "Ga", "Ga", "Ga", "Ga", "Ga", "Ga", "Ga", "Ga", "Ga", "Ga", "Ga", "Ga", "Ga", "Ga", "Ga", "Ga", "Ga", "Ga", "Ga", "Ga", "Ga", "Ga", "Ga", "Ga", "Ga", "Ga", "Ga", "Ga", "Ga", "Ga", "Ga", "Ga", "Ga", "Ga", "Ga", "Ga", "Ga", "Ga", "Ga", "Ga", "Ga", "Ga", "Ga", "Ga", "Ga", "Ga", "Ga", "Ga", "Ga", "Ga", "Ga", "Ga", "Ga", "Ga", "Ga", "Ga", "Ga", "Ga", "Ga", "Ga", "Ga", "Ga", "Ga", "Ga", "Ga", "Ga", "Ga", "Ga", "Ga", "Ga", "Ga", "Ga", "Ga", "Ga", "Ga", "Ga", "Ga", "Ga", "Ga", "Ga", "Ga", "Ga", "Ga", "Ga", "Ga", "Ga", "Ga", "Ga", "Ga", "Ga", "Ga", "Ga", "Ga", "Ga", "Ga", "Ga", "Ga", "Ga", "Ga", "Ga", "Ga", "Ga", "Ga", "Ga", "Ga", "Ga", "Ga", "Ga", "Ga", "Ga", "Ga", "Ga", "Ga", "Ga", "Ga", "Ga", "Ga", "Ga", "Ga", "Ga", "Ga", "Ga", "Ga", "Ga", "Ga", "Ga", "Ga", "Ga", "Ga", "Ga", "Ga", "Ga", "Ga", "Ga", "Ga", "Ga", "Ga", "Ga", "Ga", "Ga", "Ga", "Ga", "Ga", "Ga", "Ga", "Ga", "Ga", "Ga", "Ga", "Ga", "Ga", "Ga", "Ga", "Ga", "Ga", "Ga", "Ga", "Ga", "Ga", "Ga", "Ga", "Ga", "Ga", "Ga", "Ga", "Ga", "Ga", "Ga", "Ga", "Ga", "Ga"], "positions_A": [[-33.468, 8.716, 25.008], [-33.886, 10.785, 26.705], [-31.712, 10.402, 21.871], [-35.272, 11.854, 24.613], [-35.693, 14.056, 26.147], [-33.897, 13.512, 21.751], [-37.154, 15.225, 24.217], [-37.593, 17.312, 25.882], [-35.12, 16.93, 21.808], [-29.891, 8.667, 25.459], [-29.909, 10.861, 27.036], [-28.021, 9.99, 22.016], [-31.782, 11.984, 25.445], [-31.853, 14.154, 27.05], [-29.964, 13.645, 22.036], [-33.462, 15.293, 25.188], [-33.817, 17.4, 26.845], [-31.534, 16.758, 21.934], [-26.393, 8.647, 25.005], [-25.965, 10.877, 26.492], [-24.312, 9.781, 21.531], [-28.131, 12.036, 25.34], [-27.806, 14.213, 26.905], [-26.075, 13.273, 21.602], [-29.888, 15.274, 25.536], [-29.836, 17.526, 27.008], [-27.893, 16.628, 21.742], [-22.519, 8.565, 23.942], [-22.185, 10.864, 25.44], [-20.498, 9.598, 21.797], [-24.522, 11.743, 24.344], [-24.073, 14.155, 25.439], [-22.337, 12.854, 21.892], [-26.504, 15.114, 24.631], [-26.006, 17.442, 25.912], [-24.426, 16.181, 22.052], [-18.518, 8.413, 23.673], [-18.503, 10.728, 25.095], [-16.681, 9.429, 21.809], [-20.52, 11.77, 23.574], [-20.378, 14.046, 24.993], [-18.436, 12.791, 21.998], [-22.451, 15.121, 23.505], [-22.328, 17.261, 25.176], [-20.503, 16.12, 21.895], [-14.33, 8.535, 23.936], [-14.74, 10.731, 25.466], [-12.507, 9.963, 21.484], [-16.459, 11.699, 23.664], [-16.518, 13.946, 25.147], [-14.639, 12.588, 21.9], [-18.345, 15.069, 23.591], [-18.449, 17.264, 25.124], [-16.718, 16.142, 21.665], [-5.055, 7.159, 20.154], [-3.25, 4.554, 20.642], [-1.495, 1.091, 20.745], [-11.861, 8.039, 20.174], [-10.531, 5.034, 20.322], [-6.885, 1.015, 19.321], [-18.539, 9.314, 20.089], [-15.552, 5.614, 19.374], [-13.009, 1.78, 19.635], [-22.121, 6.111, 19.683], [-19.296, 2.739, 19.684], [-2.397, 8.157, 19.905], [-23.252, 3.538, 19.269], [-20.465, 0.12, 19.916], [-8.394, 8.231, 20.779], [-7.124, 4.67, 20.749], [-4.839, 1.518, 21.103], [-15.53, 9.179, 19.48], [-13.037, 4.812, 20.666], [-9.459, 1.74, 20.071], [-19.416, 6.728, 19.62], [-16.596, 3.112, 19.551], [-7.125, 8.988, 18.498], [-4.603, 5.241, 18.444], [-2.178, 1.69, 18.364], [-11.31, 0.194, 18.425], [-10.211, 6.729, 18.361], [-7.102, 3.547, 18.323], [-17.925, 0.904, 18.416], [-17.124, 7.458, 18.446], [-14.09, 3.73, 18.392], [-23.498, 7.751, 18.259], [-20.7, 4.453, 18.398], [-4.44, 9.026, 18.466], [-1.823, 5.378, 18.35], [-21.517, 1.899, 18.403], [-8.78, -0.415, 18.391], [-7.628, 6.3, 18.516], [-4.669, 2.495, 18.605], [-15.264, 1.202, 18.357], [-13.71, 7.338, 18.509], [-11.091, 3.167, 18.492], [-20.97, 8.378, 18.38], [-18.021, 4.906, 18.342], [-3.73, 8.563, 16.033], [-0.954, 4.957, 16.033], [-21.076, 1.352, 16.033], [-10.148, 9.464, 16.033], [-7.372, 5.859, 16.033], [-4.597, 2.253, 16.033], [-14.658, 0.451, 16.033], [-13.79, 6.76, 16.033], [-11.015, 3.155, 16.033], [-20.208, 7.661, 16.033], [-17.433, 4.056, 16.033], [-23.89, 8.726, 16.033], [-21.114, 5.12, 16.033], [-18.339, 1.515, 16.033], [-7.411, 9.627, 16.033], [-4.635, 6.022, 16.033], [-1.86, 2.416, 16.033], [-11.921, 0.614, 16.033], [-11.054, 6.923, 16.033], [-8.278, 3.318, 16.033], [-17.472, 7.824, 16.033], [-14.696, 4.219, 16.033], [-3.209, 0.451, 14.636], [-2.342, 6.76, 14.636], [-22.464, 3.155, 14.636], [-9.627, 1.352, 14.636], [-8.76, 7.661, 14.636], [-5.984, 4.056, 14.636], [-16.045, 2.253, 14.636], [-15.178, 8.563, 14.636], [-12.403, 4.957, 14.636], [-21.596, 9.464, 14.636], [-18.821, 5.859, 14.636], [-0.472, 0.614, 14.636], [-22.502, 6.923, 14.636], [-19.727, 3.318, 14.636], [-6.89, 1.515, 14.636], [-6.023, 7.824, 14.636], [-3.248, 4.219, 14.636], [-13.309, 2.416, 14.636], [-12.441, 8.726, 14.636], [-9.666, 5.12, 14.636], [-18.859, 9.627, 14.636], [-16.084, 6.022, 14.636], [-22.897, 0.0, 12.256], [-22.03, 6.309, 12.256], [-19.254, 2.704, 12.256], [-6.418, 0.901, 12.256], [-5.551, 7.211, 12.256], [-2.775, 3.605, 12.256], [-12.836, 1.803, 12.256], [-11.969, 8.112, 12.256], [-9.194, 4.507, 12.256], [-18.387, 9.013, 12.256], [-15.612, 5.408, 12.256], [-20.16, 0.163, 12.256], [-19.293, 6.472, 12.256], [-16.518, 2.867, 12.256], [-3.681, 1.064, 12.256], [-2.814, 7.374, 12.256], [-22.936, 3.768, 12.256], [-10.1, 1.966, 12.256], [-9.232, 8.275, 12.256], [-6.457, 4.67, 12.256], [-15.65, 9.176, 12.256], [-12.875, 5.571, 12.256], [-1.388, 1.803, 10.849], [-23.418, 8.112, 10.849], [-20.642, 4.507, 10.849], [-7.806, 2.704, 10.849], [-6.938, 9.013, 10.849], [-4.163, 5.408, 10.849], [-14.224, 3.605, 10.849], [-11.449, 0.0, 10.849], [-10.581, 6.309, 10.849], [-17.867, 0.901, 10.849], [-16.999, 7.211, 10.849], [-21.548, 1.966, 10.849], [-20.681, 8.275, 10.849], [-17.905, 4.67, 10.849], [-5.069, 2.867, 10.849], [-4.202, 9.176, 10.849], [-1.426, 5.571, 10.849], [-11.487, 3.768, 10.849], [-8.712, 0.163, 10.849], [-7.844, 6.472, 10.849], [-15.13, 1.064, 10.849], [-14.263, 7.374, 10.849], [-21.076, 1.352, 8.438], [-20.208, 7.661, 8.438], [-17.433, 4.056, 8.438], [-4.597, 2.253, 8.438], [-3.73, 8.563, 8.438], [-23.851, 4.957, 8.438], [-11.015, 3.155, 8.438], [-10.148, 9.464, 8.438], [-7.372, 5.859, 8.438], [-14.658, 0.451, 8.438], [-13.79, 6.76, 8.438], [-18.339, 1.515, 8.438], [-17.472, 7.824, 8.438], [-14.696, 4.219, 8.438], [-1.86, 2.416, 8.438], [-23.89, 8.726, 8.438], [-21.114, 5.12, 8.438], [-8.278, 3.318, 8.438], [-7.411, 9.627, 8.438], [-4.635, 6.022, 8.438], [-11.921, 0.614, 8.438], [-11.054, 6.923, 8.438], [-22.464, 3.155, 6.927], [-21.596, 9.464, 6.927], [-18.821, 5.859, 6.927], [-5.984, 4.056, 6.927], [-3.209, 0.451, 6.927], [-2.342, 6.76, 6.927], [-12.403, 4.957, 6.927], [-9.627, 1.352, 6.927], [-8.76, 7.661, 6.927], [-16.045, 2.253, 6.927], [-15.178, 8.563, 6.927], [-19.727, 3.318, 6.927], [-18.859, 9.627, 6.927], [-16.084, 6.022, 6.927], [-3.248, 4.219, 6.927], [-0.472, 0.614, 6.927], [-22.502, 6.923, 6.927], [-9.666, 5.12, 6.927], [-6.89, 1.515, 6.927], [-6.023, 7.824, 6.927], [-13.309, 2.416, 6.927], [-12.441, 8.726, 6.927]]}}], "notes_on_the_results": {"notes": ["in the first cell, the contact's top atoms have rearranged, by up to 1.76 Å over the learned potential's relaxation and DFT's, while the slab's underside was held flat, so the barriers and the step in the vacuum level include any change that this makes in the contact", "in the first cell, the atoms of the sheet's lowest plane lie from 0.58 to 2.23 Å over the contact's top plane, and the barriers are means over places that differ by up to 0.49 eV", "in the second cell, the contact's top atoms have rearranged, by up to 1.62 Å over the learned potential's relaxation and DFT's, while the slab's underside was held flat, so the barriers and the step in the vacuum level include any change that this makes in the contact", "in the second cell, the atoms of the sheet's lowest plane lie from 1.44 to 2.01 Å over the contact's top plane, and the barriers are means over places that differ by up to 0.61 eV", "a bond in the sheet has changed by over 10%, so the barriers only say where the free sheet's edges would lie"]}, "run_times": ["starting structure from the learned potential PET-MAD, 2 runs (186 to 230 atoms): 190 to 231 s each on 16 vCPUs (AMD EPYC).", "r²SCAN+rVV10 relaxation in our DFT code, 4 runs (186 to 230 atoms): 1,423 to 6,471 s each on 60 vCPUs (AMD EPYC, Intel Xeon).", "r²SCAN+rVV10 single point in our DFT code, 2 runs (186 to 230 atoms): 509 to 806 s each on 60 vCPUs (Intel Xeon).", "r²SCAN+rVV10 single points on the whole and its two parts in our DFT code, 2 runs (186 to 230 atoms): 998 to 1,175 s each on 60 vCPUs (AMD EPYC, Intel Xeon)."]}